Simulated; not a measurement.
{"material": "A free film of polar orthorhombic (Pca2₁) HfO2 with (001) faces, 6 layers of cations thick, in a 1×2 cell, at its crystal's own lattice, with 3 × (F⁻ added on the polarisation's positive face and O replaced by F on its negative one) in the cell", "series": ["A free film of polar orthorhombic (Pca2₁) HfO2 with (001) faces, 6 layers of cations thick, in a 1×2 cell, at its crystal's own lattice. What changes is what cancels the polarisation's bound charge.", "A free film of polar orthorhombic (Pca2₁) HfO2 with (001) faces, 6 layers of cations thick, in a 1×2 cell, at its crystal's own lattice, with n × (F⁻ added on the polarisation's positive face and O replaced by F on its negative one) in the cell. What changes is the number n.", "A free film of a compound in the phase polar orthorhombic (Pca2₁) with (001) faces, 6 layers of cations thick, in a 1×2 cell, at its crystal's own lattice, with 3 × (F⁻ added on the polarisation's positive face and O replaced by F on its negative one) in the cell. What changes is the compound."], "method": "Plane-wave PAW DFT in VASP 6.6.1, with static nuclei and a 600 eV cutoff, on a neutral periodic film of Hf24O45F6 with 14 Å of vacuum and a dipole correction. It was cut from the crystal's r²SCAN+rVV10 structure (indexed on a cell of 5.225, 5.015 and 5.038 Å at 90.0°, 90.0° and 90.0°), with a face of 5.015 × 10.449 Å at 90.0°. Energies are on a 2×1 k-mesh that is shifted off Γ. Levels are on a 2×1 one with Γ, which can miss a band's edge, and so are HSE06's energies, as differences from r²SCAN+rVV10's. One-shot HSE06 is HSE06's energy and levels on r²SCAN+rVV10's orbitals, without self-consistency. There is no vibrational energy, substrate or electrode. The learned potential PET-MAD, with an electrostatic term of ours, relaxed 948 arrangements of a face on 1 cut of the crystal, with the inside held, and then 48 whole films. It also relaxed 2 starts made from the forms that like films take at another thickness or strain, in a smaller cell or in a like compound. This film comes from such a start. With steps from PET-MAD, r²SCAN+rVV10 relaxed 4 structures, and this is the lowest that keeps the phase. The others ended +0.09, +0.16 and -0.21 eV from it. No larger cell was searched, and no other phase unless this film or a like one fell into it. Its cations were cut only as they can be in the face's smallest cell. Every atom was free, with no symmetry. The other functionals' values are single points on that structure and on its crystal's. By our own marks, a film keeps its phase if at most a twentieth of its middle layers' bonds break, as few are new, and as vectors they lie within 0.35 Å of the crystal's on average. A bond that moves by over 1.2 Å counts as broken.", "known_errors": ["We have no measured energy for this sort of ending.", "The crystals' ionisation energies in HSE06, one-shot or self-consistent, against 9 from photoemission on oxides and GaN: 7% off on average (our mark is 10%), and 3 are too large in size; the changes between them are 71% off (mark 50%), and 24 of 27 go the right way. This missed our marks.", "A search with twice the effort, from another seed, found a lower form, by over 0.02 J/m², in 3 of 34 films with an ending or moved ions that keep their phase. The largest gain was 0.09 J/m², or 8% of their mean surface energy.", "The records give the forms so found, but a film with no such start may have missed as much.", "In PBEsol, Quantum ESPRESSO's energies for each area differ from VASP's by 1.1% on average, in 82 of our bare films.", "On average over the 348 of our bare HfO2 films that had both, one-shot HSE06 differs from self-consistent HSE06 by 0.3% in the energy for each area, +0.05 eV (+0.6%) in the ionisation energy and +0.13 eV (+2.5%) in the gap.", "Another code, our DFT code, with its own PAW files, puts the polar, antipolar and tetragonal crystals' r²SCAN+rVV10 energies over the monoclinic's within 2.1 meV per cation of VASP's, and within 3.5%."], "doubts": ["Some of these results are doubtful; see the notes after them."], "thickness_at_the_crystal's_density_nm": 1.51, "r²SCAN+rVV10_phase": "Of the 84 bonds that its middle has as cut, it has broken 4, and it has made 3 new. As vectors they lie 0.28 Å from the crystal's. The coordination there is 6.7. So it keeps its phase. It is only metastable, as another film that was found lies 0.21 eV a cell (9 meV per cation) lower in r²SCAN+rVV10, at the same lattice. Of the 84 bonds that that one's middle has as cut, it has broken 5, and it has made 3 new. As vectors they lie 0.30 Å from the crystal's. The coordination there is 6.7. So it has left its phase, as it was cut. Of the compound's crystals that we calculated, each turned and strained to fit, the nearest to its middle is polar orthorhombic (Pca2₁), with the atoms a root-mean-square 0.30 Å off, and the next is monoclinic (P2₁/c), at 0.36 Å. That is no close fit.", "energies": {"about": "The film's energy over that of its crystal and the gases, for the area of its two faces, so it's their mean. The cell takes up 6 HF and gives off 3 H2O, as free molecules at 0 K.", "excess_energy_J_per_m2": {"r²SCAN+rVV10": 0.753, "r²SCAN": 0.525, "PBEsol": 0.545, "LDA": 0.662, "one-shot HSE06": 0.482, "HSE06": 0.48, "spread_as_percent_of_the_main_value": 36}, "the_compound's_usual_phase": "monoclinic (P2₁/c)", "the_film's_energy_over_that_phase's_crystal_and_the_gases_meV_per_cation": {"r²SCAN+rVV10": 250.1, "r²SCAN": 204.8, "PBEsol": 208.4, "LDA": 229.0, "one-shot HSE06": 203.2, "HSE06": 203.2}, "its_own_crystal's_part_of_that_meV_per_cation": {"r²SCAN+rVV10": 44.8, "r²SCAN": 61.7, "PBEsol": 60.0, "LDA": 48.6, "one-shot HSE06": 71.9, "HSE06": 72.4}, "energy_of_the_change_from_the_bare_film_eV": {"for": "each pair of charges", "r²SCAN+rVV10": -2.48, "r²SCAN": -2.277, "PBEsol": -2.078, "LDA": -2.506, "one-shot HSE06": -1.965, "HSE06": -1.954, "methods_agree_on_the_sign": "yes"}}, "r²SCAN+rVV10_stress": {"about": "The film's stress beyond its crystal's, as the mean of its two faces. It's positive where a face would shrink, and x is along the cell's first axis.", "excess_stress_N_per_m": {"xx": 1.79, "yy": 0.85, "xy": 1.78}}, "r²SCAN+rVV10_polarisation": {"the_crystal's_bound_charge_by_formal_charges": "1.82 e on each face of the cell (56 μC/cm²), positive on the bottom", "opposite_charge_of_the_moved_ions_e": 3}, "levels_eV": {"the_top's_vacuum_over_the_bottom's": {"r²SCAN+rVV10": 0.14, "r²SCAN": 0.14, "PBEsol": 0.15, "LDA": 0.16, "HSE06": 0.09}, "about_the_edges": "Against the vacuum beside each face. The film's own edges are its last filled and first empty levels, wherever in the film they lie. The crystal's edges are those of the bulk, placed by the mean potential at the middle layers' cations, so they leave out surface states and confinement.", "the_film's_own_edges": {"r²SCAN+rVV10": {"top": {"ionisation_energy": 7.58, "electron_affinity": 3.07}, "bottom": {"ionisation_energy": 7.45, "electron_affinity": 2.94}, "gap": 4.51}, "one-shot HSE06": {"top": {"ionisation_energy": 8.36, "electron_affinity": 2.66}, "bottom": {"ionisation_energy": 8.22, "electron_affinity": 2.52}, "gap": 5.7}, "HSE06": {"top": {"ionisation_energy": 8.35, "electron_affinity": 2.78}, "bottom": {"ionisation_energy": 8.26, "electron_affinity": 2.69}, "gap": 5.57}}, "the_crystal's_edges": {"r²SCAN+rVV10": {"top": {"ionisation_energy": 7.89, "electron_affinity": 2.88}, "bottom": {"ionisation_energy": 7.75, "electron_affinity": 2.75}, "gap": 5.01}, "one-shot HSE06": {"top": {"ionisation_energy": 8.64, "electron_affinity": 2.37}, "bottom": {"ionisation_energy": 8.51, "electron_affinity": 2.23}, "gap": 6.27}, "HSE06": {"top": {"ionisation_energy": 8.64, "electron_affinity": 2.46}, "bottom": {"ionisation_energy": 8.54, "electron_affinity": 2.37}, "gap": 6.18}}}, "r²SCAN+rVV10_structure": {"about": "Coordinations are Hoppe's effective ones, with their weighted bond lengths. An anion's charge is Bader's, with its hydrogens'. A face's anions are those down to 1.2 Å under its outer layer of cations.", "space_group_within_0.05_A": "P1", "its_cut_leaves_two_like_faces": false, "the_crystal": {"coordination": 6.8, "bond_A": 2.131, "bader_charge_e": 2.66, "anions": ["8 O on 3 cations at 2.10 Å, -1.32 e", "8 O on 4 cations at 2.17 Å, -1.34 e"]}, "layers_of_cations_from_the_top": {"coordination": [5.8, 6.6, 6.7, 6.7, 6.7, 5.8], "bond_A": [2.08, 2.128, 2.13, 2.129, 2.131, 2.072], "bader_charge_e": [2.65, 2.66, 2.66, 2.66, 2.66, 2.65]}, "spacings_between_them_A": [2.528, 2.536, 2.525, 2.527, 2.514], "their_changes_from_the_crystal's_percent": [0.3, 0.7, 0.2, 0.3, -0.2], "each_face's_anions_and_any_foreign_ones_inside": {"top": ["3 F on 2 cations at 2.15 Å, -0.75 e", "2 O on 2 cations at 1.97 Å, -1.23 e", "3 O on 3 cations at 2.14 Å, -1.32 e"], "bottom": ["3 F on 2 cations at 2.16 Å, -0.76 e", "3 O on 2 cations at 1.97 Å, -1.24 e", "1 O on 3 cations at 2.05 Å, -1.28 e", "2 O on 4 cations at 2.20 Å, -1.35 e"]}, "cell_A": [[5.015, 0.0, 0.0], [0.0, 10.449, 0.0], [0.0, 0.0, 29.3]], "fractional_positions": {"F": "0.5636 0.6457 0.7607; 0.5672 0.1274 0.7604; 0.6554 0.8893 0.7549; 0.9487 0.3122 0.2698; 0.3780 0.6395 0.2480; 0.4094 0.3776 0.2393", "O": "0.6169 0.3941 0.7583; 0.0438 0.1842 0.7278; 0.1744 0.9292 0.7046; 0.0235 0.6810 0.6992; 0.1568 0.4313 0.6987; 0.5358 0.1319 0.6753; 0.5388 0.6199 0.6747; 0.6163 0.8676 0.6719; 0.6351 0.3723 0.6705; 0.9734 0.0658 0.6413; 0.1384 0.3151 0.6160; 0.1394 0.8173 0.6129; 0.9767 0.5643 0.6083; 0.5019 0.6311 0.5890; 0.4817 0.1188 0.5888; 0.5710 0.3824 0.5859; 0.6074 0.8781 0.5855; 0.9242 0.1855 0.5537; 0.1046 0.9356 0.5311; 0.0967 0.4339 0.5261; 0.9438 0.6866 0.5219; 0.4424 0.1299 0.5025; 0.4670 0.6198 0.5023; 0.5646 0.3719 0.4995; 0.5363 0.8671 0.4988; 0.8855 0.0624 0.4682; 0.0677 0.3129 0.4464; 0.0608 0.8166 0.4394; 0.9024 0.5601 0.4357; 0.4027 0.1185 0.4166; 0.4261 0.6304 0.4159; 0.4979 0.3828 0.4130; 0.5242 0.8784 0.4111; 0.8437 0.1858 0.3844; 0.0222 0.9385 0.3593; 0.8537 0.6957 0.3549; 0.0209 0.4275 0.3527; 0.3794 0.6173 0.3311; 0.3514 0.1335 0.3310; 0.4747 0.3667 0.3255; 0.4537 0.8714 0.3208; 0.8104 0.0831 0.2992; 0.8430 0.5550 0.2806; 0.9558 0.8361 0.2642; 0.3473 0.0968 0.2448", "Hf": "0.3958 0.2730 0.7219; 0.3752 0.7651 0.7164; 0.7982 0.5071 0.7157; 0.8352 0.0326 0.7134; 0.3362 0.9820 0.6356; 0.3160 0.4846 0.6338; 0.7917 0.7327 0.6293; 0.7794 0.2309 0.6235; 0.2912 0.2696 0.5479; 0.2914 0.7649 0.5470; 0.7494 0.5188 0.5432; 0.7392 0.0164 0.5379; 0.2508 0.9807 0.4621; 0.2527 0.4861 0.4609; 0.7147 0.7298 0.4556; 0.7006 0.2316 0.4527; 0.2082 0.2682 0.3779; 0.2212 0.7695 0.3740; 0.6786 0.5159 0.3693; 0.6573 0.0209 0.3652; 0.1483 0.9880 0.2888; 0.6814 0.7242 0.2886; 0.1982 0.4840 0.2879; 0.5685 0.2218 0.2779"}}, "notes_on_the_results": {"doubts": ["By formal charges, the crystal's polarisation and any moved ions leave over 11 μC/cm² on each face. So its energy and stress include those of the field and the changed polarisation throughout it, and aren't its faces' own.", "It seems to have split into two opposed polar domains, so no shift is given.", "No barrier towards the lower film was calculated, so this one may only rest on a shoulder on the way there.", "The bare film leaves this phase, so the energy of the change from it includes that, and is only rough. "]}, "run_times": ["a crystal's r²SCAN+rVV10 relaxation in VASP, with steps from PET-MAD, 6 runs (12 atoms): 264 to 519 s each on 8 vCPUs (AMD EPYC).", "a search of the faces with the learned potential PET-MAD, 5 runs (36 to 75 atoms): 313 to 771 s each on 16 vCPUs (AMD EPYC, Intel Xeon).", "a film's r²SCAN+rVV10 relaxation in VASP, with steps from PET-MAD, 15 runs (36 to 75 atoms): 500 to 2,280 s each on 16 vCPUs (AMD EPYC, Intel Xeon).", "relaxations with the learned potential PET-MAD, 3 runs (36 to 75 atoms): 42 to 85 s each on 8 vCPUs (AMD EPYC, Intel Xeon).", "a film's single points in VASP, in r²SCAN+rVV10, r²SCAN, PBEsol and the LDA, with Bader's charges by critic2, 2 runs (36 to 75 atoms): 592 to 1,827 s each on 16 vCPUs (AMD EPYC).", "a film's one-shot HSE06 single point in VASP, after one in r²SCAN+rVV10, 2 runs (36 to 75 atoms): 302 to 1,247 s each on 16 vCPUs (AMD EPYC).", "a film's HSE06 single point in VASP, after one in r²SCAN+rVV10, 2 runs (36 to 75 atoms): 1,267 to 5,805 s each on 32 vCPUs (AMD EPYC).", "a crystal's single points in VASP, in r²SCAN+rVV10, r²SCAN, PBEsol and the LDA, with Bader's charges by critic2, 3 runs (12 to 24 atoms): 144 to 327 s each on 8 vCPUs (AMD EPYC).", "a crystal's one-shot HSE06 single point in VASP, after one in r²SCAN+rVV10, 4 runs (12 to 24 atoms): 109 to 200 s each on 8 vCPUs (AMD EPYC).", "a crystal's HSE06 single point in VASP, after one in r²SCAN+rVV10, 3 runs (12 to 24 atoms): 583 to 1,399 s each on 32 vCPUs (AMD EPYC).", "a crystal's r²SCAN+rVV10 relaxation in VASP, with steps from PET-MAD, 3 runs (12 to 24 atoms): 415 to 482 s each on 16 vCPUs (AMD EPYC).", "a crystal's single points in VASP, in r²SCAN+rVV10, r²SCAN, PBEsol and the LDA, with Bader's charges by critic2 (12 atoms): 176 s on 16 vCPUs (AMD EPYC).", "a film's relaxation in VASP, with steps from PET-MAD, with no result: 3,354 s on 16 vCPUs (Intel Xeon).", "a crystal's HSE06 single point in VASP, after one in r²SCAN+rVV10 (12 atoms): 427 s on 16 vCPUs (AMD EPYC).", "a molecule's r²SCAN+rVV10 relaxation in VASP, and its single points in the other functionals, 2 runs (2 to 3 atoms): 457 to 496 s each on 16 vCPUs (AMD EPYC)."]}